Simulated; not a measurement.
{"formula": "NaSbO3", "space_group": "Fd-3m", "property": "large polarons", "method": {"name": "r²SCAN, by Fröhlich's model and Feynman's solution of it, from the band masses, the Born charges and the vibrations at Γ", "program": "dft", "known_error": "In our tests on six simple semiconductors and halides, the electrons' coupling lay within 20% of the value that follows from measurements in five (listed by Devreese, arXiv:cond-mat/0004497) and was half of it in CuCl (whose measured phonon we took from memory), and holes, edges of d or f bands and compounds of Pb, Bi or Po weren't tested."}, "notes": ["Spin–orbit coupling is left out. Where an edge is made of the levels of Sb, other than s levels, it can change that carrier's mass severalfold, and the other values change with the mass.", "Masses are in electron masses, at the polar phonons' energy from each band edge, and α is the Fröhlich coupling. The model leaves out short-range forces, which can trap a carrier whatever its α.", "Here k is in the reciprocal vectors of the cell that is given.", "The remaining notes are on the crystal's structure and ground state.", "A real form can lie above another if it is made at high pressure or temperature. DFT can also misrank two forms, as r²SCAN puts rutile above anatase, and hcp Co above bcc.", "The gap in r²SCAN is typically 20 to 30% too narrow, by our tests."], "caution": "The crystal's structure or ground state is in some doubt; see the notes after the results.", "structure": {"origin_choice": 2, "cell": {"a": 10.261}, "sites": [["Na", "16c", 0, 0, 0], ["Sb", "16d", 0.5, 0.5, 0.5], ["O", "48f", 0.4236, 0.125, 0.125]], "relaxed_in": "r²SCAN", "starting_structure": "a calculated one from the Materials Project"}, "values": {"electron_frohlich_coupling": 1.84, "electron_polaron_binding_meV": 115, "electron_polaron_mass_m_e": 0.44, "hole_frohlich_coupling": null, "hole_polaron_binding_meV": null, "hole_polaron_mass_m_e": null, "mean_longitudinal_polar_phonon_meV": 61}, "ground_state": {"method": "r²SCAN", "program": "dft", "energy_above_hull_meV_per_atom": 40, "magnetic_order": "none"}, "notes_on_the_results": {"notes": ["ε∞ is 3.19 and ε₀ is 9.97, and 1/ε∞ − 1/ε₀, as a mean over directions, is 0.213. The longitudinal polar modes that screen most lie between 34 and 99 meV.", "Electrons, at Γ: the conductivity mass is 0.31, and α uses ⟨√m⟩² = 0.31. Summed over the polar modes, α is 1.84, and with a mean phonon of 61 meV the length √(ħ/2mω) is 14.2 Å. The polaron is bound by 115 meV, and its mass is 0.44.", "Holes, at a point near k = (0.69, 0.69, 0): the conductivity mass is 4.2, and α uses ⟨√m⟩² = 5.6. Summed over the polar modes, α is 7.80, and with a mean phonon of 61 meV the length √(ħ/2mω) is 3.4 Å. The polaron is bound by 570 meV, and its mass is 290. With the band's anisotropy, the coupling adds to the polaron's mass, to first order, as α = 11.24 would in a round band. By direction and band, the masses run from about 1.6 to 37 or more, so one mass stands for them only roughly. The polaron's binding and mass are unsure, since so strongly coupled a carrier may well trap itself and hop, which a large polaron's model doesn't describe. None of these numbers for the holes counts as a value, since in some directions their band turns back short of the energy at which its mass is fitted, so that the fitted masses jump from one direction to the next.", "Each band within 0.12 eV of an edge is calculated out to 0.4 Å⁻¹ from it, and interpolated smoothly between the calculated directions. The conductivity mass is from the carriers' mean squared speed in those bands, by Boltzmann's weights. Their kT is set to two fifths of the phonons' energy, so that a parabolic band's current would be carried at that energy.", "For the coupling and the range of masses, a band is taken as a parabola in each direction, which understates α and the polaron's mass where it flattens further out. Where it doesn't reach the phonons' energy, the parabola is fitted where it comes nearest to that, and is rough. In the coupling, a split-off band counts by its Boltzmann factor at 300 K, or is left out if it's over 0.04 eV away and flat in some direction. A polaron's mass is the conductivity mass times the factor that Feynman's whole solution gives for the ellipsoid that best fits its band.", "The remaining notes are on the crystal's structure and ground state.", "The crystal lies 40 meV per atom above another structure of this formula, a measured one (COD 9005220) in space group R-3."]}, "run_times": {"this_property": ["r²SCAN DFPT Γ-point phonons, permittivity and Born charges with their ground state (20 atoms, 4×4×4 k-mesh, further k-points of its own for the field's response): 40 s on 16 vCPUs (Intel Xeon).", "r²SCAN single point with band energies, 2 runs (20 atoms, 4×4×4 k-mesh): 13 s (bands at 49 k-points) and 17 s (bands at 99 k-points) on 16 vCPUs (Intel Xeon).", "r²SCAN single point with band energies (20 atoms, 4×4×4 k-mesh, bands at 1 k-point): 10 s on 4 vCPUs (Intel Xeon).", "Together these used 19 vCPU-minutes."]}}